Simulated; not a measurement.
{"formula": "Sc4MgRh", "space_group": "F-43m", "property": "electric field gradients and quadrupole couplings", "method": {"name": "r²SCAN", "program": "dft", "known_error": "In our tests on 74 crystals, none a known magnet or with a U, 83 quadrupole couplings lay typically 10% from the measured ones, but small ones can be far off, and in four salts with nearly degenerate d orbitals Fe's Mössbauer splittings were mostly 1.6 to 3 times too large."}, "notes": ["The gradients are for atoms at rest. Vzz is the tensor's principal value of largest size. A coupling is the size of eQVzz/h, for the isotope's tabulated quadrupole moment Q (Stone, IAEA, INDC(NDS)-0833, 2021). A site's number counts its element's sites in the structure's order.", "The gradients are those of the magnetic state, whose order, uneven filling of the orbitals or slight distortion can give a site a gradient or an asymmetry that the structure's symmetry forbids. Where it makes a site's atoms differ, the largest is given. An NQR line leaves out the hyperfine field of that order, which would split it."], "caution": "Some of these results are doubtful; see the notes after them.", "values": {"sites": {"Sc1": {"Vzz_1e21_V_per_m2": 0.83, "asymmetry": 0.0, "Vzz_axis": "along ⟨111⟩", "isotope": "45Sc", "quadrupole_coupling_size_MHz": 4.4, "highest_NQR_line_MHz": 0.942}, "Sc2": {"Vzz_1e21_V_per_m2": 0.43, "asymmetry": 0.45, "Vzz_axis": "along ⟨100⟩", "isotope": "45Sc", "quadrupole_coupling_size_MHz": 2.3, "highest_NQR_line_MHz": 0.483}, "Sc3": {"Vzz_1e21_V_per_m2": -3.65, "asymmetry": 0.3, "Vzz_axis": "along ⟨110⟩", "isotope": "45Sc", "quadrupole_coupling_size_MHz": 19.4, "highest_NQR_line_MHz": 4.13}, "Mg": {"Vzz_1e21_V_per_m2": -0.29, "asymmetry": 0.0, "isotope": "25Mg", "quadrupole_coupling_size_MHz": 1.4, "highest_NQR_line_MHz": 0.42}, "Rh": {"Vzz_1e21_V_per_m2": 12.6, "asymmetry": 0.0}}}, "structure": {"cell": {"a": 12.864}, "sites": [["Sc", "16e", 0.0968, 0.0968, 0.0968], ["Sc", "24f", 0.3145, 0, 0], ["Sc", "24g", 0.5622, 0.25, 0.25], ["Mg", "16e", 0.3313, 0.3313, 0.3313], ["Rh", "16e", 0.8913, 0.8913, 0.8913]], "relaxed_in": "r²SCAN", "starting_structure": "a calculated one from the Alexandria database"}, "ground_state": {"method": "r²SCAN", "program": "dft", "energy_above_hull_meV_per_atom": 19, "magnetic_order": "ferromagnetic", "kind_of_order_is_decided_in_this_method": false}, "notes_on_the_results": {"notes": ["At Mg and Rh, a coarser mesh of k-points may change the gradient by up to a quarter, or by 0.04 × 10²¹ V/m² where it is small.", "The remaining notes are on the crystal's structure and ground state.", "The magnetic order is undecided, since the lowest states are too close to rank with confidence. DFT often gives a metal weak moments that the real one lacks, so this one's may not be real."]}, "run_times": {"this_property": ["r²SCAN single point with electric field gradients, 2 runs (24 atoms, spin-polarised): 45 s (7×7×7 k-mesh) and 91 s (6×6×6 k-mesh) on 16 vCPUs."]}}